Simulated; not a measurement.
{"formula": "GaAs3O9", "space_group": "Cc", "property": "second-order optical susceptibility", "method": {"name": "r²SCAN perturbation theory to third order, for the electrons at low frequency with the ions held", "program": "The DFT code, with our own scripts for the figures over directions", "known_error": "In our tests on 17 crystals with gaps over 1.5 eV in r²SCAN, a main entry was typically 15% from the one measured with infrared light and at worst 3 times it, in NaNO₂, and small entries were far rougher."}, "notes": ["The response has local fields but no excitons, and keeps r²SCAN's own gap, which is about 3.4 eV on its k-mesh, though a mesh can miss the band edges.", "d is half of χ⁽²⁾, in Voigt's notation with x along a, y along b and z normal to both. Symmetry, and Kleinman's at low frequency, gives the entries that aren't listed, and all change sign in the inverted crystal.", "A powder's d is Kurtz and Perry's root mean square over orientations, which ignores phase matching. The largest d is a size, without its sign.", "Miller's ratio is the powder's d over the cube of the mean linear susceptibility.", "The remaining notes are on the crystal's structure and ground state.", "The gap in r²SCAN is typically 20 to 30% too narrow, by our tests."], "values": {"powder_d_pm_per_V": 1.42, "largest_d_with_pump_and_harmonic_polarised_alike_pm_per_V": 2.04, "light_polarised_for_that_d": "at θ = 58° from z and φ = 93° from x", "d_pm_per_V": {"d32": -1.93, "d11": -1.28, "d33": 1.19, "d31": 0.71, "d13": 0.48, "d12": -0.04}, "refractive_indices_for_light_polarised": {"at θ = 18° from z and φ = 0° from x": 1.755, "along b": 1.772, "at θ = 72° from z and φ = 180° from x": 1.777}, "miller_ratio_pm_per_V": 0.147}, "structure": {"cell": {"a": 13.481, "b": 6.665, "c": 9.672, "beta": 126.99}, "sites": [["Ga", "4a", 0, 0.2343, 0], ["As", "4a", 0.1295, 0.104, 0.8167], ["As", "4a", 0.2393, 0.4605, 0.7281], ["As", "4a", 0.3694, 0.0806, 0.6803], ["O", "4a", 0.0122, 0.1046, 0.8276], ["O", "4a", 0.1217, 0.0455, 0.1757], ["O", "4a", 0.1427, 0.3471, 0.7668], ["O", "4a", 0.1495, 0.3823, 0.0697], ["O", "4a", 0.2655, 0.2755, 0.6255], ["O", "4a", 0.2779, 0.0851, 0.0107], ["O", "4a", 0.3628, 0.4584, 0.4154], ["O", "4a", 0.404, 0.0309, 0.3562], ["O", "4a", 0.4819, 0.166, 0.6757]], "relaxed_in": "r²SCAN", "starting_structure": "a calculated one from the Alexandria database"}, "ground_state": {"method": "r²SCAN", "program": "dft", "energy_above_hull_meV_per_atom": 34, "magnetic_order": "none"}, "run_times": {"this_property": ["r²SCAN DFPT Raman tensors and χ⁽²⁾ with their ground state (26 atoms, 18 k-points, 48-point k-mesh for the density and further k-points of its own for the field's response): 5.8 min on 16 vCPUs (Intel Xeon)."]}}